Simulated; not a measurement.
{"formula": "V5Mo4Pd", "space_group": "P4/mmm", "property": "relaxed structure and formation energy", "method": {"name": "r²SCAN", "program": "dft", "known_error": "On magnetic metals in our tests, it missed measured formation enthalpies by 0.08 eV per atom and volumes by 2% on average. Its competing phases and elements may have used any of our builds. Put on one zero, their energies agreed within 0.13 meV per atom in nine of ten, but about one magnetic run in fifty ended in another state."}, "notes": ["A learned potential took the relaxation's first steps, and DFT finished it. No distortion of lower symmetry was looked for, except any that an order of spins or orbitals brings, so the crystal may be unstable against one.", "The hull is built from a list of measured and predicted phases of these elements, in the same method. Most of those were relaxed by a learned potential and then loosely by DFT, which in a few left the potential's cell as it was.", "In our tests the cohesive energies of 22 transition metals missed by 0.4 eV per atom on average, and a compound carries its elements' errors in proportion.", "The states at the Fermi level are averaged over about 0.1 eV.", "A label such as V1 counts that element's sites, in the structure's order.", "The formation energy is relative to bcc V, bcc Mo and fcc Pd (ferromagnetic in r²SCAN, unlike the real metal; the moments lower that metal by about 10 meV per Pd atom).", "Our list of phases has no other structure of this formula, so none was compared.", "r²SCAN can give a metal moments that are too large, or that the real one lacks, and can choose the wrong order."], "caution": "Some of these results are doubtful; see the notes after them.", "values": {"formation_energy_eV_per_atom": -0.123, "energy_above_hull_meV_per_atom": 34, "cohesive_energy_eV_per_atom": 5.12, "band_gap_eV": 0.0, "states_at_fermi_level_per_eV_per_atom": 0.75, "unenhanced_sommerfeld_coefficient_mJ_per_K2_per_mol_of_atoms": 1.77, "density_g_per_cm3": 8.61, "volume_Å3_per_atom": 14.37, "magnetic_order": "ferromagnetic", "kind_of_order_is_decided_in_this_method": false, "net_moment_μB_per_formula_unit": 1.55, "dimensions_of_bonding": 3, "is_polar": false, "nearest_neighbours_Å": {"V–Mo": 2.6, "V–Pd": 2.71}, "neighbours": {"V1": "8 Mo at 2.65 Å and 6 V (2 at 3.05 and 4 at 3.07 Å)", "V2": "8 Mo at 2.66 Å and 6 V (1 at 2.96, 1 at 3.05 and 4 at 3.07 Å)", "V3": "4 Mo at 2.60 Å, 4 Pd at 2.71 Å and 6 V (1 at 2.96, 4 at 3.07 and 1 at 3.23 Å)", "Mo1": "8 V (4 at 2.65 and 4 at 2.66 Å) and 6 Mo (1 at 3.04, 1 at 3.06 and 4 at 3.07 Å)", "Mo2": "8 V (4 at 2.60 and 4 at 2.66 Å), 1 Pd at 3.04 Å and 5 Mo (1 at 3.06 and 4 at 3.07 Å)", "Pd": "8 V at 2.71 Å, 2 Mo at 3.04 Å and 4 Pd at 3.07 Å"}, "lowest_mixture_of_other_formulas": [{"formula": "V4Mo5", "space_group": "C2/m", "share_of_atoms": 0.45, "formation_energy_eV_per_atom": -0.135, "structure_is_from": "OQMD"}, {"formula": "VMo", "space_group": "Pm-3m", "share_of_atoms": 0.3, "formation_energy_eV_per_atom": -0.13, "structure_is_from": "OQMD"}, {"formula": "V3Pd2", "space_group": "I4/mmm", "share_of_atoms": 0.25, "formation_energy_eV_per_atom": -0.228, "structure_is_from": "OQMD"}], "energy_above_that_mixture_meV_per_atom": 34}, "structure": {"cell": {"a": 3.07, "c": 15.246}, "sites": [["V", "1a", 0, 0, 0], ["V", "2g", 0, 0, 0.2002], ["V", "2g", 0, 0, 0.3941], ["Mo", "2h", 0.5, 0.5, 0.0998], ["Mo", "2h", 0.5, 0.5, 0.3007], ["Pd", "1d", 0.5, 0.5, 0.5]], "relaxed_in": "r²SCAN", "before_relaxation": {"source": "a calculated one from the Alexandria database", "space_group": "P4/mmm", "cell": {"a": 3.089, "c": 15.3}, "sites": [["V", "1a", 0, 0, 0], ["V", "2g", 0, 0, 0.2004], ["V", "2g", 0, 0, 0.3938], ["Mo", "2h", 0.5, 0.5, 0.0999], ["Mo", "2h", 0.5, 0.5, 0.3015], ["Pd", "1d", 0.5, 0.5, 0.5]]}}, "notes_on_the_results": {"notes": ["The magnetic order is undecided, since the lowest states are too close to rank with confidence."]}, "run_times": {"relaxation_and_ground_state": ["The learned potential PET-OMat, first guess at the structure, which DFT may not use (10 atoms): 10 s on 4 vCPUs (AMD EPYC).", "r²SCAN single point, 11 runs (10 atoms): from 12 s (324 k-points, light settings) to 41 s (324 k-points, spin-polarised, light settings) on 4 vCPUs (AMD EPYC), summing to 4.2 min.", "r²SCAN single point, 12 runs (spin-polarised): from 10 s (20 atoms, 196 k-points, light settings) to 88 s (40 atoms, 200 k-points) on 16 vCPUs (AMD EPYC), summing to 5.7 min.", "r²SCAN relaxation, 4 runs: from 11 s (10 atoms, 288 k-points, 5 steps) to 43 s (40 atoms, 72 k-points, spin-polarised, 4 steps) on 16 vCPUs (AMD EPYC), summing to 85 s.", "r²SCAN single point with band energies (10 atoms, 800 k-points, bands at 162 k-points, spin-polarised): 28 s on 16 vCPUs (AMD EPYC).", "Together these used 2.3 vCPU-hours."]}}